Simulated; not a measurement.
{"formula": "ScAuGe", "space_group": "F-43m", "property": "effective masses", "method": {"name": "r²SCAN without spin–orbit coupling or phonons, as the bare bands' conductivity masses, averaged over each edge's carriers at 300 K", "program": "The DFT code and BoltzTraP2 26.3.1", "known_error": "In our tests against HSE06 with spin–orbit coupling, r²SCAN's mean masses were 8% off for the electrons of 12 semiconductors and 13% off for the holes of nine, which were mostly too light."}, "notes": ["The distance to the next band is the least at one k-point, among the states within 0.1 eV of the edge.", "Spin–orbit coupling on its heavy atoms can change the masses markedly.", "Spin–orbit coupling splits a degenerate valence top, and in our tests on nine cubic crystals made the holes' density-of-states mass 1.8 times lighter.", "The remaining notes are on the crystal's structure and ground state.", "In an intermetallic compound, boride, carbide or silicide of a transition metal, the gap in r²SCAN can be too wide as well as too narrow.", "With spin–orbit coupling a gap in r²SCAN is usually too narrow, so it needn't be nearer the real one than the gap without."], "caution": "The crystal's structure or ground state is in some doubt; see the notes after the results.", "structure": {"cell": {"a": 6.234}, "sites": [["Sc", "4a", 0, 0, 0], ["Au", "4c", 0.25, 0.25, 0.25], ["Ge", "4b", 0.5, 0.5, 0.5]], "relaxed_in": "r²SCAN", "starting_structure": "a calculated one from the Materials Project"}, "values": {"electron_mass_mₑ": 0.64, "electron_density_of_states_mass_mₑ": 1.9, "effective_density_of_conduction_states_at_300_K_per_cm3": 6.7e+19, "conduction_bottom_at": "X", "distance_to_the_next_conduction_band_eV": 1.14, "hole_mass_mₑ": 0.45, "hole_density_of_states_mass_mₑ": 1.6, "effective_density_of_valence_states_at_300_K_per_cm3": 5e+19, "valence_top_at": "Γ", "distance_to_the_next_valence_band_eV": 0.0}, "ground_state": {"method": "r²SCAN", "program": "dft", "energy_above_hull_meV_per_atom": 11, "magnetic_order": "none"}, "notes_on_the_results": {"notes": ["Three bands meet at the valence top, to within 5 meV.", "The remaining notes are on the crystal's structure and ground state.", "The crystal lies 11 meV per atom above another structure of this formula, a measured one (COD 1510169) in space group P6_3mc."]}, "run_times": {"this_property": ["r²SCAN single point with band energies, 7 runs (3 atoms, 7×7×7 k-mesh): from 4 s (bands at 1 k-point) to 13 s (bands at 320 k-points) on 4 vCPUs (AMD EPYC), summing to 57 s.", "BoltzTraP2, band interpolation and Boltzmann transport (3 atoms, 4 bands, 633 irreducible k-points): 52 s on 4 vCPUs (AMD EPYC).", "Together these used 7.3 vCPU-minutes."]}}